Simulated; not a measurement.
{"formula": "YAg3S3", "space_group": "R-3", "property": "elastic stiffness", "method": {"name": "r²SCAN, from the stresses under strains of about 1% with the atoms relaxed, at 0 K", "program": "dft", "known_error": "In our tests of r²SCAN on semiconductors and insulators without moments, the bulk modulus was typically 6% from the measured one (167 crystals), and the shear modulus 4%, mostly too high (57)."}, "notes": ["The constants are the independent ones, in Voigt's notation, with x along a and y in the plane of a and b.", "The first three moduli are a polycrystal's, as Hill's means of Reuss's and Voigt's bounds, and they give the sound speeds and the Debye temperature. The hydrostatic bulk modulus is a single crystal's, in the limit of zero pressure. The minimum conductivity is Cahill's estimate of what vibrations alone would carry in the same solid fully disordered, at high temperature, and isn't the crystal's.", "An elastically stable crystal can still have unstable vibrations.", "The remaining notes are on the crystal's structure and ground state.", "r²SCAN puts Cu's and Ag's filled d levels too high, so such a compound's gap is typically 0.6 to 1.1 eV too narrow, and can close."], "caution": "Some of these results are doubtful; see the notes after them.", "values": {"bulk_modulus_GPa": 71.9, "shear_modulus_GPa": 10.1, "young_modulus_GPa": 28.9, "poisson_ratio": 0.43, "elastically_stable": true, "elastic_constants_GPa": {"C11": 115, "C12": 66.9, "C13": 55.2, "C33": 79.9, "C44": 2.8, "C14": -2.0, "C15": 1.8}, "density_g_per_cm3": 5.62, "hydrostatic_bulk_modulus_GPa": 69.8, "bulk_modulus_bounds_GPa": [69.8, 73.9], "shear_modulus_bounds_GPa": [5.3, 14.9], "universal_anisotropy_index": 9.1, "bulk_over_shear_modulus": 7.12, "young_moduli_along_x_y_z_GPa": [61.6, 61.6, 46.5], "linear_compressibilities_along_x_y_z_per_TPa": [2.91, 2.91, 8.49], "longitudinal_sound_speed_km_per_s": 3.9, "transverse_sound_speed_km_per_s": 1.34, "mean_sound_speed_km_per_s": 1.52, "debye_temperature_K": 163, "minimum_lattice_thermal_conductivity_W_per_m_K": 0.47}, "structure": {"cell": {"a": 7.231, "c": 19.926}, "sites": [["Ag", "18f", 0.0065, 0.2448, 0.1162], ["Y", "6c", 0, 0, 0.3368], ["S", "18f", 0.0065, 0.388, 0.9207]], "relaxed_in": "r²SCAN", "starting_structure": "a calculated one from the Alexandria database"}, "ground_state": {"method": "r²SCAN", "program": "dft", "energy_above_hull_meV_per_atom": 31, "magnetic_order": "none"}, "notes_on_the_results": {"notes": ["The crystal is so anisotropic that its polycrystal's shear modulus, and what follows from that, is only a rough guide.", "The remaining notes are on the crystal's structure and ground state.", "The crystal's relaxation moved far from the starting structure."]}, "run_times": {"this_property": ["r²SCAN relaxation in a fixed cell for the elastic constants, 5 runs (14 atoms, 4×4×4 k-mesh): from 7 s (2 steps) to 20 s (5 steps) on 16 vCPUs (AMD EPYC), summing to 77 s."]}}